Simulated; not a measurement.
{"formula": "LiAg2LaCl6", "space_group": "R3", "property": "Bader charges", "method": {"name": "r²SCAN+rVV10, with Bader's analysis of the density", "program": "our DFT code", "known_error": "In our tests on over 100 crystals, our DFT code's and VASP's mean charges of an element differed by 0.01 e in the median, and by about 0.3 e at most, in perchlorates, where our DFT code's match a calculation with all the electrons."}, "notes": ["A Bader charge is not an oxidation state: in a salt it's usually smaller, and in an alloy it also counts how the atoms share the space.", "Our own script averages the atoms' charges, and gives any maximum of the density on a bond between two like atoms of a non-metal or metalloid to those atoms.", "The remaining notes are on the crystal's structure and ground state.", "r²SCAN+rVV10 puts Cu's and Ag's filled d levels too high, so such a compound's gap is typically 1 to 2 eV too narrow, and can close."], "caution": "The crystal's structure or ground state is in some doubt; see the notes after the results.", "structure": {"cell": {"a": 6.76, "c": 18.52}, "sites": [["Li", "3a", 0, 0, 0], ["Ag", "3a", 0, 0, 0.2011], ["Ag", "3a", 0, 0, 0.6947], ["La", "3a", 0, 0, 0.5], ["Cl", "9b", 0.0016, 0.3003, 0.0889], ["Cl", "9b", 0.0227, 0.6873, 0.5952]], "relaxed_in": "r²SCAN+rVV10", "starting_structure": "a calculated one from the Alexandria database"}, "values": {"mean_charges_e": {"Li": 0.92, "Ag": 0.61, "La": 2.12, "Cl": -0.71}, "mean_basin_volumes_Å3": {"Li": 3.8, "Ag": 19.9, "La": 20.6, "Cl": 29.9}}, "ground_state": {"method": "r²SCAN+rVV10", "program": "our DFT code", "energy_above_hull_meV_per_atom": 75, "magnetic_order": "none"}, "notes_on_the_results": {"notes": ["The remaining notes are on the crystal's structure and ground state.", "The crystal's relaxation moved far from the starting structure."]}, "run_times": {"this_property": ["Our DFT code, r²SCAN+rVV10 single point with Bader charges (10 atoms, 196 k-points): 47 s on 4 vCPUs (Intel Xeon)."]}}